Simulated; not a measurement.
{"property": "capture of carriers at a defect's level", "host": "orthorhombic Si₂N₂O", "formula": "Si2N2O", "space_group": "Cmc2_1", "defect": "P on a site of Si", "symbol": "P_Si", "level": "(-1/-2)", "series": ["Capture at the levels of P_Si in orthorhombic Si₂N₂O", "Capture at the (-1/-2) level of P_Si in orthorhombic Si₂N₂O, alone and with a neighbouring defect", "Capture at the (-1/-2) level of defects on a site of Si in orthorhombic Si₂N₂O", "Capture at the (-1/-2) level of P on a cation's site, in several hosts"], "method": "Every value is calculated by DFT, and not measured, in our plane-wave PAW DFT code. Each is under its method's name: the screened hybrid HSE06; DD-r²SCAN, which is r²SCAN with a share of 1/ε∞ = 0.311 of unscreened exact exchange; the middle-range hybrid HISS; or plain r²SCAN, whose gap is too narrow. The cell has 160 sites, on r²SCAN's lattice, with one mean-value k-point and smooth cutoffs centred on 510 eV (HSE06 and HISS) and 540 eV (DD-r²SCAN and r²SCAN). Each charge's start came from a search of many sites, shapes and spins in r²SCAN and HSE06, on an earlier build. HSE06 relaxed those starts. To find two states that a downhill path joins, one charge's structure is then given the other charge and relaxed. Each method relaxed both states at those spins, and followed each along the line through the minima, with closed shells kept unpolarised. Lower electronic states were searched for at both minima's structures, and not at the other points. The points take a looser SCF tolerance than the default, which moved a test's energy by under 0.2 meV. Where the carrier leaves its orbital on the defect, the difference of the two curves is extended as a straight line. Levels have Kumagai and Oba's correction (Phys. Rev. B 89, 195205), and count from that method's own band edges. The ions beyond the cell are added, as a second vibration that a point charge displaces, to the relaxation energies, Huang–Rhys factors, light, barriers and cross-sections. Cross-sections follow Alkauskas, Yan and Van de Walle (Phys. Rev. B 90, 075202), on each method's anharmonic curves. All take HSE06's electron–phonon coupling with the bands within 26 meV of the edge, uncorrected for the cell's charge, and a point charge's Sommerfeld factor at HSE06's harmonic mean mass. That analysis is by our own code. There is no spin–orbit coupling, dispersion term, vibrational entropy or narrowing of the gap by vibrations.", "lab_check": {"result": "This kind missed most of the marks that were set before it was compared with measurements. Only its levels passed. The figures are HSE06's, mostly for Si, Ge and GaN, and no gate oxide or silicon nitride was checked.", "levels": "Passed in HSE06 and DD-r²SCAN, and missed in the other two. 55 of 57 were found, and missed by 0.13 eV on average (10% of the gap), and by up to 0.67. DD-r²SCAN's missed by 0.13, HISS's by 0.18 and r²SCAN's by 0.28. Differences within a host missed by 0.14 eV, which is 90% of their mean size, though those over 0.2 eV had the right sign in 93% of pairs. The only three in oxides (Ga₂O₃ and ZnO) were all about 0.4 eV too shallow (34 to 71% of their depth). HSE06's gaps of GaN and AlN are 8% too narrow, and the other hybrids' 5 to 16% too wide. Oxides' gaps may be further off.", "relaxation_energies": "Missed. 20 were too large by 0.17 eV on average (53% of the measured mean), as an offset and not a factor, and the other hybrids' were larger still. In GaN about 0.07 eV of that comes from how the measured ones are defined. Changes within a host were good to 28%, and those over 0.1 eV had the right sign in 96% of pairs. Ten phonon energies were 37% too low, largely as they leave out the ions beyond the cell.", "light": "Missed. All 16 energies were too low, by 0.45 eV on average (17%; DD-r²SCAN's missed by 12% and HISS's by 11%) and by up to 1.3 in ZnO, though changes over 0.2 eV within a host all had the right sign. Ten widths in GaN were within 11% on average, but their order was unreliable.", "cross_sections": "Missed badly. 30 of 44 got a value. The 16 that release under three times their relaxation energy were off by a median factor of 10, and by up to 10⁵. The other 14 were off by a median factor of about 6,000, and by up to 10¹⁰ or more, nearly all too low, as were all 7 at attractive centres.", "barriers": "Missed. The cross-sections' own had a value for only 11, which missed by 0.02 eV on average, or as much as their size. Of the 16 classical barriers on the curves, 8 were under 0.1 eV, and the rest were 0.12 to 2.3 eV. So a high barrier or a small cross-section here doesn't show that the real capture is slow."}, "known_error": "A random sample, of 69 levels of 25 defects, was repeated in HSE06 in a cell about twice as large, at one k-point. In gaps over 2 eV the levels moved by 0.3% of the gap on average, the relaxation energies by 1.5% of their mean and the barriers by 5% of theirs. In narrower gaps those were 1.3%, 7% and 27%, the last mostly in a few cases. Cross-sections typically moved under twofold, but at worst by over 10⁵ (in Ge). By the later, fuller set of those repeats, about one in nine distances between the minima, and one in seven Huang–Rhys factors, moved by 10% or more. Searching 26 crossings in all coordinates changed their barriers by about 20% of their mean, and lowered 5 by over 0.1 eV. In a small cell, VASP's HSE06 repeated 172 sums of the two relaxation energies to 0.3% of their mean in the wider gaps, and to 0.5% in the narrower. In one more it ended in another electronic state, and was 55% higher. A barrier that rests on an extended curve is rough. Searching 61 defects again, with three times the random moves, found a lower state at 7 of their 183 stable charges (4%).", "definitions": "Q is the mass-weighted distance along the straight line from the higher charge's minimum (x = 0) to the lower's (x = 1). A charge's relaxation energy is its energy at the other's structure above its own minimum. Its phonon energy is from the cell's curvature along Q about that minimum, and its Huang–Rhys factor counts the phonons in its relaxation. A barrier on the curves is the least classical energy at which the two states meet, with the carrier at its band's edge. Tunnelling or a crossing off the line can make a real activation energy far lower, and a repulsive centre's field adds to it. Marcus's is (released − λ)²/4λ, for the mean relaxation energy λ, where the two are within twofold. A capture is inverted if it releases more than the final charge's relaxation energy. Light's energies are vertical ones, between the level and that band's edge. They're given where they lie in the gap and both charges keep the carrier on the defect, and don't show that it glows. A width is at half height, for a Gaussian. It takes one vibration along the line for all those in the cell, and so is narrower than they would give wherever soft and stiff ones both take part. A cross-section is for direct capture by many phonons alone, into one final structure, and is the coefficient over √(3kT/m), with the density-of-states mass. It leaves out capture through excited or hydrogen-like states, other vibrations, Auger capture and light, so a real one can be far larger. The carrier is taken to be in its band, though many oxides trap holes by themselves. A host's atom between the sites, with an empty site beside it, has sometimes just swung aside by about 1 Å, with its bonds whole. A small v is a vacancy.", "notes_with_values_in_HSE06_unless_they_name_another_method": ["Some of these results are doubtful; see the notes after them."], "band_gap_eV": {"HSE06": 6.6, "DD-r²SCAN": 8.05, "HISS": 7.43, "r²SCAN": 5.63}, "level_above_valence_band_eV": {"HSE06": 6.34, "DD-r²SCAN": 7.16, "HISS": 6.93, "r²SCAN": 5.56}, "distance_between_the_minima_u½Å": {"HSE06": 4.58, "DD-r²SCAN": 4.83, "HISS": 4.79, "r²SCAN": 4.58}, "longest_move_of_an_atom_Å": {"HSE06": 0.58, "DD-r²SCAN": 0.63, "HISS": 0.63, "r²SCAN": 0.57}, "part_of_each_relaxation_energy_from_ions_beyond_the_cell_eV": 0.24, "states": [{"charge": -1, "net_spin_μB": 0, "structure_in_HSE06": "One P lies between the sites, with 1 O at 1.60 Å and 2 N at 1.75 to 1.77 Å. A 4-fold site of Si is empty, 1.20 Å from the P.", "relaxation_energy_eV": {"HSE06": 2.46, "DD-r²SCAN": 2.63, "HISS": 2.72, "r²SCAN": 2.28}, "phonon_energy_meV": {"HSE06": 57, "DD-r²SCAN": 58, "HISS": 60, "r²SCAN": 55}, "Huang_Rhys_factor": {"HSE06": 41.0, "DD-r²SCAN": 43.0, "HISS": 43.0, "r²SCAN": 39.0}}, {"charge": -2, "net_spin_μB": 1, "structure_in_HSE06": "One P lies between the sites, with 1 O at 1.62 Å and 1 N at 1.76 Å. A 4-fold site of Si is empty, 1.64 Å from the P.", "relaxation_is_a_rough_one_from_an_extended_curve_in": "HSE06, DD-r²SCAN, HISS and r²SCAN", "relaxation_energy_eV": {"HSE06": 1.98, "DD-r²SCAN": 2.32, "HISS": 2.51, "r²SCAN": 2.11}, "phonon_energy_meV": {"HSE06": 26, "DD-r²SCAN": 26, "HISS": 27, "r²SCAN": 26}, "Huang_Rhys_factor": {"HSE06": 67.0, "DD-r²SCAN": 81.0, "HISS": 87.0, "r²SCAN": 73.0}}], "electron_capture": {"reaction": "P_Si(-1) + e⁻ → P_Si(-2)", "centre": "repulsive", "energy_released_eV": {"HSE06": 0.25, "DD-r²SCAN": 0.89, "HISS": 0.5, "r²SCAN": 0.07}, "Marcus's_barrier_eV": {"HSE06": 0.43, "DD-r²SCAN": 0.25, "HISS": 0.43, "r²SCAN": 0.51}, "absorbed_light_that_frees_the_carrier_eV": {"HSE06": 2.71, "DD-r²SCAN": 3.52, "HISS": 3.22, "r²SCAN": 2.36}, "direct_multiphonon_cross_section_at_300_K_cm²": {"HSE06": "under 1e-24", "DD-r²SCAN": "under 1e-24", "HISS": "under 1e-24", "r²SCAN": "under 1e-24"}, "in_HSE06": {"coupling_eV_per_u½Å": 0.004, "coupling_taken_at": "P_Si(-2)", "Sommerfeld_factor_at_300_K": 0.00042}}, "hole_capture": {"reaction": "P_Si(-2) + h⁺ → P_Si(-1)", "centre": "attractive", "energy_released_eV": {"HSE06": 6.34, "DD-r²SCAN": 7.16, "HISS": 6.93, "r²SCAN": 5.56}, "barrier_on_the_curves_eV": {"HSE06": "not found, as the level stops moving", "DD-r²SCAN": "not found, as the level stops moving", "HISS": "not found, as the level stops moving", "r²SCAN": "not found, as the level stops moving"}, "Marcus's_barrier_eV": {"HSE06": 1.92, "DD-r²SCAN": 2.22, "HISS": 1.78, "r²SCAN": 1.28}, "emitted_light_eV": {"HSE06": 3.88, "DD-r²SCAN": 4.53, "HISS": 4.21, "r²SCAN": 3.27}, "its_width_at_0_K_eV": {"HSE06": 0.58, "DD-r²SCAN": 0.58, "HISS": 0.58, "r²SCAN": 0.56}, "no_cross_section": "The curves give none."}, "agreement_between_methods": {"the_level_lies": {"in the gap's upper half": "HSE06, DD-r²SCAN, HISS and r²SCAN"}, "the_electron's_capture_is": {"not inverted": "HSE06, DD-r²SCAN, HISS and r²SCAN"}, "the_hole's_capture_is": {"inverted": "HSE06, DD-r²SCAN, HISS and r²SCAN"}, "range_of_λ_among_the_hybrids_as_percent_of_its_mean": 16}, "atoms_in_HSE06": {"orbital_that_takes_the_carrier": "By Löwdin's projections at x = 0.4 and one k-point, which can make like atoms differ, it has 58% on P1 (mostly p) and 16% on N1 (mostly p), and 1% on the half of the atoms that is furthest from the defect.", "bonds_and_near_distances_that_change_most_Å_from_-1_to_-2": ["N1–P1 1.753 → 2.687", "Si1–N1 1.736 → 1.627", "Si2–N1 1.731 → 1.627", "Si1–N4 1.734 → 1.775", "O3–Si1 1.616 → 1.654", "N5–Si1 1.717 → 1.755"], "columns": "atom | place at x = 0, in Å from the defect's middle | move to x = 1, in Å | moments at x = 0 and 1, in μB | Bader charges likewise", "nearest_atoms": ["P1 | 0.28 0.49 -0.21 | 0.36 0.04 -0.45 | 0.00 0.59 | 2.18 1.45", "O1 | 1.29 -0.48 0.56 | 0.09 0.07 -0.13 | 0.00 0.07 | -1.64 -1.64", "N1 | -1.03 0.84 0.89 | -0.44 -0.02 0.08 | 0.00 0.07 | -2.29 -2.28", "N2 | -0.53 -0.47 -1.46 | 0.05 -0.01 -0.10 | 0.00 0.06 | -2.27 -2.28", "N3 | -0.73 -2.07 1.01 | 0.10 -0.05 -0.04 | 0.00 0.00 | -2.31 -2.31", "Si1 | -1.60 2.33 0.20 | -0.06 -0.07 0.03 | 0.00 0.02 | 3.23 3.22", "N4 | -1.33 2.21 -1.51 | 0.00 -0.01 0.00 | 0.00 0.01 | -2.38 -2.38", "Si2 | -1.48 0.55 2.54 | -0.13 0.04 0.04 | 0.00 0.01 | 3.23 3.22", "N5 | -0.69 3.57 0.96 | 0.01 -0.05 0.01 | 0.00 0.00 | -2.40 -2.40", "O2 | -3.09 0.29 2.72 | -0.09 -0.01 0.32 | 0.00 0.01 | -1.69 -1.69", "O3 | -3.17 2.55 0.50 | -0.05 0.26 -0.14 | 0.00 0.00 | -1.69 -1.70"]}, "curves_in_HSE06": {"columns": "x | Q in u½Å | the cell's energy in eV above its own minimum, of P_Si(-1) | of P_Si(-2). Brackets mark a point that the curve leaves out, as one charge's electrons are changing their state there or before it, and a dash one that wasn't obtained.", "points": ["-0.41 | -1.88 | 2.670 | (3.970)", "-0.33 | -1.51 | 1.455 | (2.763)", "-0.24 | -1.08 | 0.627 | (1.941)", "-0.18 | -0.81 | 0.309 | (1.625)", "0.00 | 0.00 | 0.000 | (1.308)", "0.20 | 0.92 | 0.212 | 1.182", "0.40 | 1.83 | 0.645 | 0.699", "0.60 | 2.75 | 1.148 | 0.303", "0.80 | 3.67 | 1.675 | 0.073", "1.00 | 4.58 | 2.215 | 0.000", "1.28 | 5.84 | 2.991 | 0.127", "1.60 | 7.34 | 4.007 | 0.594", "1.93 | 8.83 | 5.203 | 1.408", "2.25 | 10.33 | (6.690) | 2.613"]}, "host_crystal": {"primitive_cell_Å": ["0.0000 0.0000 4.8559", "4.4423 2.7505 0.0000", "-4.4423 2.7505 0.0000"], "supercell_matrix": [[-2, 2, 1], [-2, -2, -1], [0, -2, 1]], "nearest_image_Å": 13.5, "means_over_directions_in_r²SCAN": {"optical_permittivity": 3.21, "static_permittivity": 5.98, "mean_longitudinal_optical_phonon_meV": 130}, "masses_of_one_band_and_valley_in_HSE06": {"electron": {"density_of_states": 0.46, "harmonic_mean": 0.46}, "hole": {"density_of_states": 2.3, "harmonic_mean": 2.3}}}, "notes_on_the_results": {"notes_with_values_in_HSE06_unless_they_name_another_method": ["In P_Si(-1), P has left its site.", "In P_Si(-2), P has left its site.", "P_Si(-2) is never the lowest charge (a negative U), by at least 0.36 eV: -1 and -3 are equal at 5.98 eV from the valence band's edge.", "In HSE06, DD-r²SCAN, HISS and r²SCAN the level stops moving along the line before it reaches the valence band. An excited state, which an extended curve may follow, or other motions could still take it there, so this doesn't show that holes are captured slowly.", "In DD-r²SCAN and HISS an atom moves by over 0.6 Å, so one straight vibration describes the change only roughly.", "In HISS the carrier changes its orbital on the defect between the minima. The curves keep to one orbital, so barriers beyond that change are less sure."]}, "run_times": ["HSE06 relaxation and search for lower electronic states in our DFT code, 3 runs (160 atoms): 17 to 19 s each on one H100.", "HSE06 in our DFT code: both charges' relaxations, the points of both curves, and the searches for lower electronic states (160 atoms): 145 s on one H100.", "HSE06 relaxation of the perfect supercell, and band edges in the primitive cell, in our DFT code (160 atoms): 15 s on one H200.", "HSE06 electron–phonon couplings with the band edges in our DFT code (160 atoms): 84 s on one H100.", "DD-r²SCAN in our DFT code: both charges' relaxations, the points of both curves, and the searches for lower electronic states (160 atoms): 213 s on one H100.", "DD-r²SCAN relaxation of the perfect supercell, and band edges in the primitive cell, in our DFT code (160 atoms): 26 s on one H200.", "HISS in our DFT code: both charges' relaxations, the points of both curves, and the searches for lower electronic states (160 atoms): 203 s on one H100.", "HISS relaxation of the perfect supercell, and band edges in the primitive cell, in our DFT code (160 atoms): 36 s on one H200.", "r²SCAN in our DFT code: both charges' relaxations, the points of both curves, and the searches for lower electronic states (160 atoms): 587 s on 32 vCPUs (AMD EPYC 9755).", "r²SCAN relaxation of the perfect supercell, and band edges in the primitive cell, in our DFT code (160 atoms): 18 s on 32 vCPUs (AMD EPYC)."]}